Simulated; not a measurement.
{"formula": "K2CuPdF6", "space_group": "I4/mmm", "property": "orbital make-up of the electronic states", "method": {"name": "r²SCAN+U (U = 3 eV on Cu), with Löwdin's projections of the states", "program": "our DFT code", "known_error": "In our tests on eleven compounds of Cr to Ni, VASP's U, which acts on other orbitals than our DFT code's, gave the d states 1 to 9 points more of the valence edge, in one made the lowest empty state another band's, and moved the d states' centre up by up to 0.4 eV and the anion's p down by up to 0.6 in the five where those were compared, while another choice of orbitals often changes a share by 10 to 60% of itself."}, "notes": ["Our DFT code projects the states on free atoms' orbitals, made orthogonal by Löwdin's method, and our own script averages over energy, so counts and shares are approximate.", "A shell's centre is the mean energy of the middle 80% of its filled states, over all its element's atoms, and its marks are the means around their 10% and 90% points. Its count includes its share of the bonds, so a formally empty shell has one too.", "What a shell has below the lowest energy that is counted, as in the 2s bands of N, O and F, is left out, so its count can be short.", "Energies are from the valence-band top, and states are counted down to −12 eV, or −17 for K 3p. A shell may have gaps between its marks, so its centre is a mean and needn't be a level. Weight in a distant band can pull a mark far out, and the centre too.", "The U lowers the filled states of the shell that it acts on and raises the empty ones, so these figures depend on its size.", "The shares of the highest filled and the lowest empty state are means over any states that are degenerate with them. Those within 0.3 eV can differ, since a flatter band nearby can outweigh that state.", "The rest of the states lies in shells that aren't named, such as most elements' outer s, or in no orbital, as between the atoms. Most metals' empty p shells aren't projected on, so their neighbours' counts and shares take in part of that weight.", "The remaining notes are on the crystal's structure and ground state.", "r²SCAN+U can choose the wrong magnetic order, or give one to a crystal that really has none.", "Where Cu is beyond divalent, the gap and the moments can be false: r²SCAN with a U gave both to LaCuO₃, whose films are paramagnetic metals (Wang et al., arXiv:2504.07369, 2025).", "With a U, an order of the d orbitals can distort a crystal far more than it really does."], "caution": "The crystal's structure or ground state is in some doubt; see the notes after the results.", "values": {"filled_shells": {"K 3p": {"electrons_per_atom": 6.0, "centre_eV": -12.14, "lower_mark_eV": -12.2, "upper_mark_eV": -12.1}, "Cu 3d": {"electrons_per_atom": 9.1, "centre_eV": -3.63, "lower_mark_eV": -6.1, "upper_mark_eV": -1.8}, "Pd 4d": {"electrons_per_atom": 8.3, "centre_eV": -2.01, "lower_mark_eV": -5.4, "upper_mark_eV": -0.6}, "F 2p": {"electrons_per_atom": 5.7, "centre_eV": -3.97, "lower_mark_eV": -5.9, "upper_mark_eV": -2.2}}, "shares_within_0.3_eV_of_the_valence_band_top_percent": {"Pd 4d": 50, "F 2p": 38, "Cu 3d": 7, "the rest": 5}, "shares_within_0.3_eV_of_the_conduction_band_bottom_percent": {"Pd 4d": 47, "Cu 3d": 31, "F 2p": 15, "the rest": 7}, "shares_of_the_highest_filled_state_percent": {"Pd 4d": 47, "F 2p": 42, "Cu 3d": 7, "the rest": 4}, "shares_of_the_lowest_empty_state_percent": {"Pd 4d": 59, "Cu 3d": 20, "F 2p": 10, "the rest": 11}}, "structure": {"cell": {"a": 5.76, "c": 8.658}, "sites": [["K", "4d", 0, 0.5, 0.25], ["Cu", "2a", 0, 0, 0], ["Pd", "2b", 0, 0, 0.5], ["F", "4e", 0, 0, 0.2545], ["F", "8h", 0.2357, 0.2357, 0]], "relaxed_in": "r²SCAN+U (U = 3 eV on Cu)", "starting_structure": "a calculated one from the Open Quantum Materials Database"}, "ground_state": {"method": "r²SCAN+U", "program": "our DFT code", "energy_above_hull_meV_per_atom": 12, "magnetic_order": "antiferromagnetic"}, "notes_on_the_results": {"notes": ["The highest energy at which K 3p holds most of the states is −12.02 eV, and the next band begins 4.75 eV above that.", "The remaining notes are on the crystal's structure and ground state.", "The crystal's relaxation began in space group Fm-3m with 10 atoms in the primitive cell, and didn't keep that symmetry.", "The electrons with a U may settle in several states, and this is the lowest that a search found in this cell.", "The crystal has moments on Pd, which has no U, and in our tests on such compounds the gap in r²SCAN+U was typically a third of HSE06's."]}, "run_times": {"this_property": ["Our DFT code, r²SCAN+U single point with density of states (20 atoms, 75 k-points, 700-point k-mesh for the density of states, spin-polarised): 26 s on 16 vCPUs (AMD EPYC)."]}}